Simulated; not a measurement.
{"formula": "CuWO4", "space_group": "P-1", "property": "vacancy", "of": {"defect": "O vacancy", "site": ["O", "2i", 0.1637, 0.774, 0.7983], "charge": 0}, "method": {"name": "r²SCAN supercell, relaxed in a fixed cell", "program": "dft", "known_error": "In 25 pure metals the vacancy's energy was 0.3 eV from the measured one on average and up to 1.1 eV off, and O's in twelve oxides 0.8 eV and up to 1.9; no alloy or metallic compound was checked, and of magnetic compounds only two oxides, whose O vacancies were 0.3 and 0.9 eV too high."}, "notes": ["It is in an antiferromagnetic supercell of 96 atoms that repeats every 11.4 Å.", "In the compound the chemical potential of O is at most its element's, and wherever it is lower, the vacancy costs less by as much.", "Only the neutral defect was calculated, though in a crystal with a gap a charged one may cost less.", "An element's sites are numbered in the order in which the structure lists them.", "The values leave out spin–orbit coupling.", "The remaining notes are on the crystal's structure and ground state.", "A crystal with this formula and space group has been made, but this one began from another, predicted structure, and needn't have the same arrangement of atoms.", "r²SCAN can choose the wrong magnetic order, or give one to a crystal that really has none."], "caution": "Some of these results are doubtful; see the notes after them.", "structure": {"cell": {"a": 5.166, "b": 5.401, "c": 5.785, "alpha": 113.82, "beta": 91.98, "gamma": 97.29}, "sites": [["Cu", "2i", 0.2365, 0.0452, 0.1507], ["W", "2i", 0.2403, 0.4574, 0.8057], ["O", "2i", 0.086, 0.7248, 0.2054], ["O", "2i", 0.1637, 0.774, 0.7983], ["O", "2i", 0.3282, 0.2667, 0.5035], ["O", "2i", 0.3986, 0.3105, 0.0307]], "relaxed_in": "r²SCAN", "starting_structure": "a calculated one from the Open Quantum Materials Database"}, "values": {"formation_energy_with_its_atom_put_in_its_element_eV": 3.33, "the_same_with_no_atom_moved_eV": 4.28, "element_as": "O₂ molecules", "change_of_net_moment_muB": 0.1}, "ground_state": {"method": "r²SCAN", "program": "dft", "energy_above_hull_meV_per_atom": 46, "magnetic_order": "antiferromagnetic"}, "notes_on_the_results": {"notes": ["Those differ slightly, which adds to the error of any difference between the runs, and can by itself fail a check.", "Of the sites that DFT relaxed, the cheapest is O2.", "Relaxing moves the nearest atoms: 1 W by 0.21 Å outwards; 1 Cu by 0.14 Å inwards.", "The crystal's gap in r²SCAN is 1.48 eV, and the vacancy leaves 2.0 electrons in it, about 0.4 eV above the valence band, and 2.0 electrons in it, about 0.7 eV above the valence band, and 1.0 electrons in levels about 0.1 eV under the conduction band. Further filled levels lie up to about 0.3 eV above the valence band. In so small a cell, the vacancy's energy can lie 0.5 eV from a lone one's.", "A learned potential (PET-OMat) gave DFT its first guesses. It also pushed the atoms around this vacancy to look for other minima, and the lowest that it reached in that way led DFT to the same energy as another starting structure. From the undistorted crystal, DFT reached the same energy. Also relaxed: O4 from the undistorted crystal, 0.07 eV higher (its largest move is O's 1.24 Å and its highest filled level lies about 1.3 eV above the valence band); O1, 0.20 eV higher (its largest move is O's 0.52 Å, its shortest new contact is O–W at 1.99 Å and its highest filled level lies about 1.4 eV above the valence band); O4 from its first guess, 0.22 eV higher (its largest move is O's 0.90 Å, its shortest new contact is Cu–O at 2.09 Å and its highest filled level lies about 1.3 eV above the valence band); O3 from its first guess, whose vacancy moves to a neighbouring O1 site, 0.36 eV higher; O3 from a pushed guess, 1.44 eV higher.", "The remaining notes are on the crystal's structure and ground state.", "Another structure of this formula, a measured one (COD 2101692) in space group P-1 too but with its atoms arranged differently, lies 41 meV per atom below the crystal.", "Without a U, the gap in r²SCAN of a compound with moments on an open d shell can be several times too narrow."]}, "run_times": {"this_property": ["The learned potential PET-OMat, relaxations of a supercell with a vacancy (95 atoms, 4 defect positions): 4.4 min on 16 vCPUs (AMD EPYC).", "r²SCAN relaxation in a fixed cell, 12 runs (8 k-points, spin-polarised): from 76 s (95 atoms, 5 steps) to 5.7 min (95 atoms, 9 steps) on 16 vCPUs, summing to 49 min.", "r²SCAN single point, 17 runs (spin-polarised): from 9 s (24 atoms, 32 k-points) to 4.7 min (95 atoms, 8 k-points) on 16 vCPUs, summing to 39 min.", "r²SCAN relaxation in a fixed cell (95 atoms, 8 k-points, spin-polarised, 11 steps): 52 min on 16 vCPUs (Intel Xeon).", "r²SCAN single point (95 atoms, 8 k-points, spin-polarised): 3.8 min on 16 vCPUs (AMD EPYC).", "Together these used 39 vCPU-hours.", "Its runs, timed or not, include those on the perfect crystal, but not any shared ones behind its element's energy."]}}